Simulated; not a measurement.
{"formula": "Tl2MnBr4Cl2", "space_group": "I4/mmm", "property": "magnetic ground state among collinear orders", "method": {"name": "r²SCAN+U+rVV10 (U = 1.7 eV on Mn)", "program": "dft", "known_error": "On oxides and halides with a U in our tests, it told rightly whether a magnet has a net moment or is an antiferromagnet in 158 of 184, missed measured ordered moments by 0.3 μB on average, and gave an order to 10 of 11 that really have none. Its competing phases and elements may have used any of our builds. Put on one zero, their energies agreed within 0.13 meV per atom in nine of ten, but about one magnetic run in fifty ended in another state."}, "notes": ["The moments are spins alone, and a site's is that within a sphere whose radius is about 0.4 of its atom's shortest bond.", "The values with spin–orbit coupling rest on a further run, with no atom moved and the spins started along c. All the others leave it out.", "In our tests on five chlorides and bromides, the gap in r²SCAN with a U was up to 1.5 eV too narrow."], "caution": "Some of these results are doubtful; see the notes after them.", "structure": {"cell": {"a": 7.131, "c": 9.758}, "sites": [["Tl", "4d", 0, 0.5, 0.25], ["Mn", "2a", 0, 0, 0], ["Br", "8h", 0.2448, 0.2448, 0], ["Cl", "4e", 0, 0, 0.2332]], "relaxed_in": "r²SCAN+U+rVV10 (U = 1.7 eV on Mn)", "starting_structure": "a calculated one from the Alexandria database"}, "values": {"magnetic_order": "antiferromagnetic", "kind_of_order_is_decided_in_this_method": true, "net_moment_μB_per_formula_unit": 0.0, "site_moments_μB": {"Mn": [3.31, -3.31], "Br": [0.07, -0.07], "Cl": [0.05, -0.05]}, "with_spin_orbit": {"sizes_of_spin_moments_μB": {"Mn": 3.32}}, "without_it_on_the_same_k_points": {"sizes_of_spin_moments_μB": {"Mn": 3.31}}, "list_of_orders": [{"order": "the ground state's order (spins opposed in half of the Mn–Mn pairs at 7.02 Å and all at 7.14 Å)", "energy_meV_per_magnetic_atom": -7.1}, {"order": "spins opposed in half of the Mn–Mn pairs at 7.02 Å and half at 7.14 Å", "energy_meV_per_magnetic_atom": -5.8}, {"order": "spins opposed in all of the Mn–Mn pairs at 7.02 Å and none at 7.14 Å", "energy_meV_per_magnetic_atom": -3.4}, {"order": "parallel spins", "energy_meV_per_magnetic_atom": 0}]}, "ground_state": {"method": "r²SCAN+U+rVV10", "program": "dft", "energy_above_hull_meV_per_atom": 84}, "notes_on_the_results": {"notes": ["By their coarse meshes of k-points, the list's energies can be several meV off.", "Spins are opposed in half of the Mn–Mn pairs at 7.02 Å and in all at 7.13 Å. The spins form alternating (110) layers, 5.0 Å apart. With its spins parallel, the net moment is 3.00 μB per formula unit, which counts the spin outside the spheres too.", "This is the lowest state found from four collinear starts. The list's distances and energies, per Mn, are from rougher runs with fewer k-points, on the structure relaxed from parallel spins. With the two compared states relaxed and with the full k-points, this state lies 7.2 meV per Mn below parallel spins. In the list, the state at 0 is a metal.", "The electrons with a U may settle in several states, and this is the lowest that a search found in this cell."]}}